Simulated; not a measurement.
{"formula": "Pd5Bi2Sb2", "space_group": "C2/m", "property": "orbital make-up of the electronic states", "method": {"name": "r²SCAN, with Löwdin's projections of the states", "program": "our DFT code", "known_error": "In our tests on 61 crystals, our DFT code and VASP agreed within 0.05 eV on a centre and 1 point on a share nine times in ten, but another choice of orbitals often changes a share by 10 to 60% of itself, and typically moves a centre by 0.1 eV, or by 0.3 for an early metal's d and 0.7 for a metal's p."}, "notes": ["Our DFT code projects the states on free atoms' orbitals, made orthogonal by Löwdin's method, and our own script averages over energy, so counts and shares are approximate.", "A shell's centre is the mean energy of the middle 80% of its filled states, over all its element's atoms, and its marks are the means around their 10% and 90% points. Its count includes its share of the bonds, so a formally empty shell has one too.", "Energies are from the Fermi level, and states are counted down to −12 eV, or −17 for Bi 6s, Bi 6p, Sb 5s and Sb 5p. A shell may have gaps between its marks, so its centre is a mean and needn't be a level. Weight in a distant band can pull a mark far out, and the centre too.", "Densities of states are of both spins, and are converged to about 5%, except beside narrow peaks and in dips. Those at the Fermi level are averaged over about 0.1 eV, so beside a steep edge they take in its tail.", "The rest of the states lies in shells that aren't named, such as most elements' outer s, or in no orbital, as between the atoms. Most metals' empty p shells aren't projected on, so their neighbours' counts and shares take in part of that weight.", "These states are calculated without spin–orbit coupling, which would split Bi 6p and Sb 5p."], "caution": "The crystal's structure or ground state is in some doubt; see the notes after the results.", "structure": {"cell": {"a": 14.669, "b": 3.42, "c": 8.104, "beta": 118.38}, "sites": [["Pd", "2a", 0, 0, 0], ["Pd", "4i", 0.1365, 0, 0.7389], ["Pd", "4i", 0.2158, 0, 0.3266], ["Bi", "4i", 0.4224, 0, 0.6042], ["Sb", "4i", 0.346, 0, 0.9737]], "relaxed_in": "r²SCAN", "starting_structure": "a calculated one from the Alexandria database"}, "values": {"filled_shells": {"Pd 4d": {"electrons_per_atom": 9.4, "centre_eV": -3.06, "lower_mark_eV": -4.7, "upper_mark_eV": -1.7}, "Bi 6s": {"electrons_per_atom": 1.9, "centre_eV": -10.79, "lower_mark_eV": -12.6, "upper_mark_eV": -3.0}, "Bi 6p": {"electrons_per_atom": 3.0, "centre_eV": -3.53, "lower_mark_eV": -6.3, "upper_mark_eV": -0.6}, "Sb 5s": {"electrons_per_atom": 1.7, "centre_eV": -9.62, "lower_mark_eV": -11.6, "upper_mark_eV": -2.1}, "Sb 5p": {"electrons_per_atom": 3.2, "centre_eV": -4.05, "lower_mark_eV": -6.6, "upper_mark_eV": -0.7}}, "states_at_the_fermi_level_per_eV_per_atom": 0.43, "mean_states_per_eV_per_atom_in_ranges_from_the_fermi_level": {"−1.5 to 0 eV": 0.48, "−0.3 to 0 eV": 0.47, "0 to 0.3 eV": 0.39, "0 to 1.5 eV": 0.4}, "shares_at_the_fermi_level_percent": {"Pd 4d": 33, "Bi 6p": 26, "Sb 5p": 24, "Sb 5s": 5, "Bi 6s": 2, "the rest": 10}, "states_at_the_fermi_level_per_eV_per_atom_of_its_element": {"Pd 4d": 0.25, "Bi 6s": 0.039, "Bi 6p": 0.51, "Sb 5s": 0.1, "Sb 5p": 0.46}}, "ground_state": {"method": "r²SCAN", "program": "our DFT code", "energy_above_hull_meV_per_atom": 134, "magnetic_order": "none"}, "notes_on_the_results": {"notes": ["Within 1.5 eV of the Fermi level the density of states, per eV and atom and averaged over about 0.1 eV, is highest (0.68) at the lower end of that range. Within 1.5 eV of the Fermi level it is lowest (0.32) at +0.85 eV.", "The remaining notes are on the crystal's structure and ground state.", "Started from a learned potential's guess instead, DFT relaxes the crystal into another form, with space group C2/m and 20.64 Å³ per atom, which is 36 meV per atom lower, and which the energy above the hull doesn't count."]}, "run_times": {"this_property": ["Our DFT code, r²SCAN single point with density of states (9 atoms, 605 k-points, 3,600-point k-mesh for the density of states): 60 s on 16 vCPUs (AMD EPYC)."]}}